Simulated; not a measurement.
{"formula": "La2CoAgC", "space_group": "P4/mmm", "property": "relaxed structure and formation energy", "method": {"name": "r²SCAN", "program": "dft", "known_error": "On magnetic metals in our tests, it missed measured formation enthalpies by 0.08 eV per atom and volumes by 2% on average. Its competing phases and elements may have used any of our builds. Put on one zero, their energies agreed within 0.13 meV per atom in nine of ten, but about one magnetic run in fifty ended in another state."}, "notes": ["A learned potential took the relaxation's first steps, and DFT finished it. No distortion of lower symmetry was looked for, except any that an order of spins or orbitals brings, so the crystal may be unstable against one.", "The hull is built from a list of measured and predicted phases of these elements, in the same method. Most of those were relaxed by a learned potential and then loosely by DFT, which in a few left the potential's cell as it was.", "In our tests the cohesive energies of 22 transition metals missed by 0.4 eV per atom on average, and a compound carries its elements' errors in proportion.", "The states at the Fermi level are averaged over about 0.1 eV.", "Our list of phases has no other structure of this formula, so none was compared.", "r²SCAN puts the magnetic metals Cr, Fe and Co too low in energy beside many of their compounds, so one that has been made can seem unstable, most of all where that element is among its competing phases. In our tests, the formation energies of CoSb, Co₂P, Zr₂Co, HfCo₂, FeGe, FeSi and Cr₃Si lay about 0.1 to 0.2 eV per atom above measured ones, but those of Pt's alloys with Cr or Fe (CrPt₃, FePt, FePt₃ and Fe₃Pt) lay about as far below.", "r²SCAN can give a metal moments that are too large, or that the real one lacks, and can choose the wrong order."], "structure": {"cell": {"a": 5.405, "c": 3.654}, "sites": [["La", "2e", 0, 0.5, 0.5], ["Co", "1a", 0, 0, 0], ["Ag", "1c", 0.5, 0.5, 0], ["C", "1b", 0, 0, 0.5]], "relaxed_in": "r²SCAN", "before_relaxation": {"source": "a calculated one from the Open Quantum Materials Database", "space_group": "P4/mmm", "cell": {"a": 5.377, "c": 3.664}, "sites": [["La", "2e", 0, 0.5, 0.5], ["Co", "1a", 0, 0, 0], ["Ag", "1c", 0.5, 0.5, 0], ["C", "1b", 0, 0, 0.5]]}}, "values": {"formation_energy_eV_per_atom": -0.251, "energy_above_hull_meV_per_atom": 0, "cohesive_energy_eV_per_atom": 4.87, "band_gap_eV": 0.0, "states_at_fermi_level_per_eV_per_atom": 0.45, "unenhanced_sommerfeld_coefficient_mJ_per_K2_per_mol_of_atoms": 1.06, "density_g_per_cm3": 7.1, "volume_Å3_per_atom": 21.35, "magnetic_order": "antiferromagnetic", "kind_of_order_is_decided_in_this_method": true, "net_moment_μB_per_formula_unit": 0.0, "dimensions_of_bonding": 3, "is_polar": false, "nearest_neighbours_Å": {"Co–C": 1.83, "La–C": 2.7, "La–Ag": 3.26}, "neighbours": {"La": "2 C at 2.70 Å (180° apart), 4 Co at 3.26 Å, 4 Ag at 3.26 Å and 6 La (2 at 3.65 and 4 at 3.82 Å)", "Co": "2 C at 1.83 Å (180° apart) and 8 La at 3.26 Å", "Ag": "8 La at 3.26 Å and 2 Ag at 3.65 Å", "C": "2 Co at 1.83 Å (180° apart) and 4 La at 2.70 Å [CCo₂La₄ octahedron]"}, "shortest_distances_of_other_pairs_Å": {"Co–Co": 3.65, "Co–Ag": 3.82}, "lowest_mixture_of_other_formulas": [{"formula": "LaCoC2", "space_group": "Cc", "share_of_atoms": 0.4, "formation_energy_eV_per_atom": -0.307, "structure_is_from": "the Materials Project"}, {"formula": "LaAg", "space_group": "Pnma", "share_of_atoms": 0.4, "formation_energy_eV_per_atom": -0.268, "structure_is_by_analogy": true}, {"formula": "LaCo", "space_group": "P6_3/mmc", "share_of_atoms": 0.2, "formation_energy_eV_per_atom": -0.07, "structure_is_from": "our own calculations"}], "energy_above_that_mixture_meV_per_atom": -7}, "notes_on_the_results": {"notes": ["The formation energy is relative to double hcp La, ferromagnetic fcc Co (lower in r²SCAN than its usual form), fcc Ag and graphite."]}, "run_times": {"relaxation_and_ground_state": ["The learned potential PET-OMat, first guess at the structure, which DFT may not use (5 atoms): 8 s on 4 vCPUs (Intel Xeon).", "r²SCAN single point, 13 runs: from 8 s (5 atoms, 400 k-points, light settings) to 39 s (10 atoms, 216 k-points, spin-polarised, light settings) on 4 vCPUs (AMD EPYC), summing to 4.0 min.", "r²SCAN single point (20 atoms, 128 k-points, spin-polarised, light settings): 21 s on 16 vCPUs (AMD EPYC).", "r²SCAN relaxation, 4 runs (5 atoms, 350 k-points, spin-polarised, 4 steps): 21 to 28 s each on 4 vCPUs (AMD EPYC), summing to 1.7 min.", "r²SCAN relaxation (10 atoms, 245 k-points, spin-polarised, 5 steps): 12 s on 16 vCPUs (AMD EPYC).", "r²SCAN single point with band energies (10 atoms, 400 k-points, bands at 123 k-points, spin-polarised): 18 s on 16 vCPUs (AMD EPYC).", "Together these used 37 vCPU-minutes."]}}